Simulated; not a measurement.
{"step": "Al(acac)Cl* → Al(acac)* + Cl*", "abbreviations": {"acac": "acetylacetonate, C5H7O2"}, "face": "RhAl(110)", "about": "Part of a network of reactions for the thermal atomic layer deposition of RhAl on itself. The slab was cut from the crystal at rev-vdW-DF2's lattice (a = 2.990 Å), and is 6.4 Å thick, with its lowest 50% of atoms held and Al and Rh outermost. In rev-vdW-DF2 it had the lowest surface energy of 8 endings of 5 low-index faces that aren't polar, each in its smallest cell, at chemical potentials midway between those of the film's equilibria with its two neighbouring solids. In rev-vdW-DF2's tests of this slab with Cl, CO and an adatom, a finer k-mesh than the energies' moved an energy of adsorption by up to 0.04 eV (2.3%), a wider cell (where the site was the same) by 0.009 eV (0.5%), and more held layers by 0.06 eV (3.7%), where the percentages are of those energies' mean size.", "method": "Plane-wave PAW DFT in our DFT code. rev-vdW-DF2 made the structures and vibrations, from starts that learned potentials proposed, and r²SCAN+rVV10, optB88-vdW and RPBE are single points on those structures. optB88-vdW is close kin to rev-vdW-DF2, so their agreement shows little, and RPBE has no dispersion, so it binds large fragments too weakly. A star marks what is adsorbed. Each fragment is alone in its cell on a clean face, where a film that grows is crowded and rough. Energies are electronic, with no zero-point energy unless they say so. The slab is Al32Rh32, with its lowest 32 atoms held, in a cell of 1.01 nm² by 27.5 Å, with a dipole correction. Its k-mesh is 2×2 shifted for structures and 3×3 for energies, which are extrapolated from a Gaussian smearing of 0.2 eV. Each energy had a search for lower electronic states. rev-vdW-DF2's also tested for a magnet, and the other methods have spin only where it found one. Wavenumbers are with the slab held still, so by the reduced mass the stretch of a bond to one of its atoms is too low, by up to about half where that atom is much the lighter. Reactants and products are each at their lowest found, and apart, from runs that aren't among those timed here. Atoms count as bonded within 1.22 times the sum of their covalent radii plus 0.1 Å, and hollows of different stacking aren't told apart.", "search": "The learned potential PET-MAD began 18 scans and 40 guesses with the bonds half made, and refined the lowest, which it also tried at 24 other places. Another learned potential climbed from 32 copies of the lowest tops. DFT tried 4 of the lowest paths, and a lower one may exist. Moves between sites and conformers are taken to be faster than the step. One calculator jumped between all these structures, which is the likely cause of any warning on its trajectory's energy.", "known_errors": ["Against 15 barriers of small molecules on Ru, Rh, Ir and NiAl, derived from measurements (three are those of functionals that match molecular beams, one of them RPBE), the mean absolute error was 0.41 eV (46% of the mean size) in rev-vdW-DF2, 0.50 (55%) in r²SCAN+rVV10, 0.35 (39%) in optB88-vdW and 0.16 (18%) in RPBE. On average rev-vdW-DF2 put the 7 from the gas 0.56 eV (77%) too low, the 5 splittings on the surface 0.29 eV (31%) too low and the 3 recombinations 0.28 eV (22%) too high. In rev-vdW-DF2, 29 differences between them of over 0.2 eV (0.87 on average) were 58% off, and 86% had the right sign. So rev-vdW-DF2 missed our pass mark (0.2 eV and 25%, with differences under 50% off and 85% right in sign). RPBE met it. Trends between faces are barely tested. No measured case had a halogen, a precursor or a large ligand, or was on Mo or a silicide.", "In all 26 whole reactions that were checked against tabulated enthalpies (of metal halides, carbonyls and RuO₄), all four methods put the way from the gaseous precursor to the film too far uphill, by a mean 1.6 to 1.9 eV a molecule (47% to 57% of the mean size). Their spread doesn't show this error, and how it's shared among the steps is unknown.", "A random 162 steps were searched again on PET-MAD alone, about three times as hard and from another seed. In rev-vdW-DF2 its top was over 0.1 eV lower (about 14% of a typical barrier) in 24, and that much higher in 11. Only 10 of the lower ones were converged saddles that lead to the products, and those were at most 0.5 eV lower.", "As a test of the program alone, VASP made r²SCAN+rVV10 single points on the same structures for 1099 steps of smaller fragments without spin. Its barriers differed from our DFT code's by a mean 0.004 eV (0.6% of their mean size), and by at most 0.03."], "outcome": "The top is a saddle that was converged on DFT's forces, with a negative curvature along its mode. DFT relaxations from its two sides gave the structures before and after it. Those could stop at 0.05 eV/Å, so either may be a shelf and no true minimum.", "top_above_the_reactants_eV": {"rev-vdW-DF2": 0.49, "r²SCAN+rVV10": 0.52, "optB88-vdW": 0.47, "RPBE": -0.49, "range": "1.01 eV, 205% of their mean size (0.05 eV without RPBE)"}, "reaction_energy_eV": {"rev-vdW-DF2": 0.22, "r²SCAN+rVV10": 0.21, "optB88-vdW": 0.22, "RPBE": -0.68, "range": "0.90 eV, 271% of their mean size (0.01 eV without RPBE)", "signs": "differ, but only by RPBE's"}, "rates": {"about": "By transition-state theory, at kT/h over the highest in free energy of the top and the two sides, with no tunnelling, diffusion or count of equivalent paths. Where two fragments meet, a constant is per site, and is to be multiplied by both coverages. The adsorbate's atoms vibrate harmonically on a rigid slab, with imaginary modes and those under 50 cm⁻¹ raised to that, which understates the entropy of what is loosely bound.", "°C": [200, 300, 400], "forward": {"rev-vdW-DF2_zero_point_change_to_the_top_eV": 0.02, "rev-vdW-DF2_prefactor_over_the_top_at_300_°C_per_s": "1.0e+15", "log10_rate_constant_per_s": {"rev-vdW-DF2": [9.5, 10.6, 11.3], "r²SCAN+rVV10": [9.1, 10.2, 11.0], "optB88-vdW": [9.7, 10.7, 11.4], "RPBE": [13.0, 13.1, 13.1], "range": [3.9, 2.9, 2.1], "range_without_RPBE": [0.6, 0.5, 0.4]}}, "backward": {"rev-vdW-DF2_zero_point_change_to_the_top_eV": 0.0, "rev-vdW-DF2_prefactor_over_the_top_at_300_°C_per_s": "4.6e+12", "log10_rate_constant_per_s": {"rev-vdW-DF2": [9.8, 10.3, 10.7], "r²SCAN+rVV10": [9.4, 10.0, 10.4], "optB88-vdW": [10.1, 10.6, 10.9], "RPBE": [3.8, 5.0, 5.9], "range": [6.3, 5.6, 5.0], "range_without_RPBE": [0.7, 0.6, 0.5]}}}, "in_rev-vdW-DF2": {"apart": {"Al(acac)Cl*": "Al to 2 Al and 1 Rh; C to 1 Rh (×3); O to 1 Al (×2)", "Al(acac)*": "Al to 2 Al and 2 Rh", "Cl*": "Cl to 1 Al and 2 Rh"}, "along_the_path": {"before": {"eV_against_the_top_on_the_structures_mesh": -0.38, "parting_Al1–Cl16_Å": 2.23, "bonded": "Al to 1 Rh; Cl to 1 Rh"}, "top": {"eV_against_the_top_on_the_structures_mesh": 0.0, "parting_Al1–Cl16_Å": 2.7, "bonded": "Al to 2 Al and 2 Rh; Cl to 1 Al and 1 Rh"}, "after": {"eV_against_the_top_on_the_structures_mesh": -0.22, "parting_Al1–Cl16_Å": 4.09, "bonded": "Al to 2 Al and 2 Rh; Cl to 1 Al and 1 Rh"}}, "at_the_top": {"bonds_to_the_slab_Å": {"Al1–Rh(s)": [2.4, 2.67], "Al1–Al(s)": [2.97, 3.0], "Cl16–Rh(s)": [2.58], "Cl16–Al(s)": [2.63]}, "own_bonds_Å": {"C2–C6": 1.5, "Al1–O7": 1.83, "C6–O7": 1.29, "C6–C8": 1.4, "C8–C10": 1.4, "C10–C11": 1.5, "Al1–O15": 1.83, "C10–O15": 1.29, "Al1–Cl16": 2.7}, "bader_charge_e": 0.5, "bader_charges_e": {"Al1": 2.09, "C2": 0.02, "C6": 0.74, "O7": -1.31, "C8": -0.04, "C10": 0.75, "C11": 0.02, "O15": -1.3, "Cl16": -0.69}, "work_function_eV": {"clean": 5.05, "with_it": 3.35}, "d_band_centre_of_the_bonded_atoms_when_clean_eV": -1.62, "largest_move_of_a_slab_atom_Å": 0.12, "wavenumbers_cm-1": "56i 21 32 39 68 94 101 110 117 118 162 164 176 233 265 358 389 414 529 540 606 646 689 782 939 940 1004 1009 1018 1023 1174 1285 1342 1346 1369 1414 1417 1429 1434 1528 1540 2949 2952 3005 3006 3056 3057 3121", "structure_Å": "Al1 0.00 0.00 1.95; C2 2.63 -0.68 5.05; H3 3.45 -0.12 4.58; H4 2.83 -1.75 4.87; H5 2.61 -0.48 6.13; C6 1.34 -0.30 4.38; O7 1.29 -0.55 3.12; C8 0.28 0.27 5.10; H9 0.41 0.45 6.16; C10 -0.95 0.59 4.51; C11 -2.08 1.17 5.31; H12 -2.97 0.54 5.19; H13 -2.33 2.16 4.91; H14 -1.83 1.25 6.38; O15 -1.21 0.43 3.26; Cl16 0.89 2.54 2.20; Al(s) -1.63 1.40 -0.10; Al(s) 1.94 -1.12 -0.05; Rh(s) 1.09 1.36 -0.08; Rh(s) -0.68 -1.03 -0.11; Al(s) 0.12 3.84 0.04"}}, "notes": ["In RPBE the top lies below the reactants or the products, so the barrier is only the rise to the higher of those."], "run_times": ["a search for a fragment's poses with the learned potential PET-MAD (80 atoms): 847 s on 16 vCPUs (Intel Xeon).", "a search for a step's saddles with the learned potential PET-MAD (80 atoms): 1,208 s on 16 vCPUs (AMD EPYC).", "rev-vdW-DF2 search for a saddle and its ends in our DFT code, with the learned potential PET-MAD choosing the steps, 2 runs (80 atoms): 749 to 1,606 s each on 16 vCPUs (AMD EPYC, Intel Xeon).", "rev-vdW-DF2 relaxation of a slab in our DFT code (64 atoms): 21 s on 16 vCPUs (AMD EPYC).", "rev-vdW-DF2 single point on a slab in our DFT code, with a search for lower electronic states, 3 runs (64 to 80 atoms): 18 to 334 s each on 16 vCPUs (AMD EPYC, Intel Xeon).", "r²SCAN+rVV10 single point on a slab in our DFT code, with a search for lower electronic states, 2 runs (64 to 80 atoms): 142 to 151 s each on 16 vCPUs (AMD EPYC, Intel Xeon).", "optB88-vdW single point on a slab in our DFT code, with a search for lower electronic states, 2 runs (64 to 80 atoms): 44 s each on 16 vCPUs (AMD EPYC, Intel Xeon).", "RPBE single point on a slab in our DFT code, with a search for lower electronic states, 2 runs (64 to 80 atoms): 25 to 27 s each on 16 vCPUs (AMD EPYC).", "searches for saddles and their ends with a learned potential, and not DFT (80 atoms): 29 s on one shared H100.", "rev-vdW-DF2 force constants of an adsorbate by finite differences in our DFT code, 3 runs (80 atoms): 351 to 833 s each on 16 vCPUs (AMD EPYC, Intel Xeon)."]}